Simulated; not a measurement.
{"material": "amorphous SiO₂/largely crystalline HfO₂ with an oxide layer of Ga", "family": "dipole layers between amorphous silica and largely crystalline hafnia", "design": {"dopant": "Ga", "codopant": null, "share": 50}, "added_cations_1e14_per_cm2": {"Ga": 7.26}, "method": "Learned potentials made this structure. NEP89 quenched the two films, and PET-MAD relaxed them, and then, with every mass set to 25 u, melted the middle of the stack at 5000 K, held it at 3200 K for 4.5 ps, cooled it to 1400 K in 9 ps and then to 100 K, and relaxed it. r²SCAN at 500 eV (PAW, Γ point, dipole correction) then relaxed it for up to 12 steps, towards 0.12 eV/Å. Atoms tagged 0 stayed where the potentials put them, and those tagged 2 moved as one body. The undoped stacks' and crystalline oxides' values were calculated beforehand in the DFT code, with the same PAW files. A threshold shift is the vacuum step of a blank, which is the same stack with a layer of HfO₂, less this stack's.", "check_against_measurements": "This method missed its check: for six elements, differences between mean shifts were 0.32 V off, where 0.25 was allowed and predicting no change gives 0.44. That supports a large change's direction, and not its size. The other quantities are unchecked. No measured shift was compared for Ga.", "limits": "There is no silicon channel, gate metal or fixed charge, and the layer was put at the interface by hand. The potentials have no explicit long-range electrostatics. PET-MAD's energies favour large dipoles more than r²SCAN's do, so it probably exaggerates differences between layers. The slab's free faces can set its gap. The melt's height is fixed by an assumed volume for each oxide, which the added thickness mostly repeats.", "note": "This is one small glass. Its step scatters from glass to glass by 0.6 to 1.2 V, depending on the layer, so only the mean of many is a prediction. A state's shares are as the DFT code divides it among the atoms, and another division would give other shares.", "zero_of_the_shifts": "The blank only adds HfO₂ to HfO₂, which should shift nothing, yet its vacuum step lies 0.26 ± 0.05 V from that of the stack with no layer, for an unknown cause. So the zero of these shifts is unsure by about that much, and those from the blank were mostly more negative than the measured ones.", "threshold_shift_of_all_cells_V": {"mean": 0.137, "standard_error": 0.067, "cells": 128, "mean_from_the_stack_with_no_layer": 0.402}, "r2SCAN": {"vacuum_step_hafnia_less_silica_eV": -1.382, "slab_gap_eV": 3.956, "highest_filled_state_shares": {"O": 0.93, "Si": 0.0, "Hf": 0.06, "Ga": 0.0}, "lowest_empty_state_shares": {"O": 0.55, "Si": 0.03, "Hf": 0.22, "Ga": 0.19}, "threshold_shift_V": -0.514, "largest_force_left_eV_per_angstrom": 0.076, "dopants": {"Ga": {"effective_coordination_number": 4.06, "oxygen_bond_angstrom": 1.86, "share_of_its_oxygens_on_Si": 0.38, "share_of_its_oxygens_on_Hf": 0.65}}, "Si_O_Si_bridges": 41, "oxygens_on_one_Si": 14, "O_O_bonds": 0}, "structure_from_the_learned_potentials": {"cell_angstrom": [10.5, 10.5, 29.0], "elements": "O O O O Si Si O Si Si Si Si O O Si O O O O Si O O O Si O O O Si Si O Si Si Si Si O O O O Si O O O Si O Si O O O O Si O O O O O O Si Si O Si O O O O O Si O O O O Si O O Hf O O O O O O O O O O O O O O Hf O Hf O Hf O O Hf O O O O O Hf Hf O Hf O O O O O Hf O Hf Hf Hf O Hf O Hf O Hf O O O O O O Hf Hf Hf O Hf O O O Hf Hf Hf O O O O Hf Hf O O O Ga O Ga O Ga Ga Ga O Ga O O O O Ga Ga O O O", "tags": "11100110101111110100100100100100010101110111101110000011010011101010010111211112112221122211221212112121222222211222121212121112221211212112111211111111111111111111", "positions_angstrom": [[1.87, 3.476, 10.886], [10.374, 9.648, 12.469], [3.538, 7.542, 10.099], [1.158, 9.436, 7.477], [10.282, 9.322, 8.283], [6.207, 6.903, 12.892], [3.582, 1.554, 11.61], [3.871, 9.848, 6.791], [1.399, 6.241, 12.862], [7.702, 5.45, 6.743], [3.446, 9.151, 9.9], [2.032, 5.02, 13.704], [1.376, 5.964, 11.246], [9.295, 9.883, 13.688], [0.997, 8.146, 15.297], [7.791, 6.544, 12.871], [6.388, 6.367, 6.544], [0.879, 1.168, 11.202], [8.786, 3.986, 9.136], [4.925, 8.612, 6.621], [10.243, 4.501, 9.624], [4.45, 1.598, 9.113], [5.206, 7.167, 7.304], [7.084, 2.975, 13.143], [5.641, 7.363, 8.869], [8.546, 9.056, 5.703], [0.192, 8.564, 16.684], [4.771, 2.083, 7.6], [7.656, 3.997, 6.008], [1.268, 4.772, 10.152], [1.164, 9.407, 5.865], [3.706, 4.853, 8.2], [9.131, 0.048, 6.106], [4.689, 5.082, 9.471], [3.899, 6.18, 7.264], [7.917, 3.525, 10.474], [9.299, 10.493, 7.736], [8.964, 6.822, 13.948], [6.254, 1.514, 11.036], [5.53, 5.877, 13.973], [9.624, 7.906, 7.823], [0.661, 10.063, 11.116], [10.346, 6.386, 13.263], [6.742, 3.005, 11.476], [4.695, 9.93, 10.6], [0.422, 7.996, 5.457], [2.132, 9.497, 10.781], [5.676, 6.593, 11.406], [4.879, 6.598, 10.051], [3.931, 3.467, 7.368], [6.352, 2.299, 7.467], [4.395, 0.877, 6.556], [0.125, 0.099, 5.4], [2.744, 9.601, 5.606], [2.252, 7.622, 13.177], [2.054, 2.149, 11.717], [9.46, 7.758, 6.187], [9.996, 0.15, 14.957], [7.792, 2.586, 6.814], [8.871, 6.288, 5.967], [5.883, 8.428, 13.188], [5.407, 3.908, 11.653], [8.006, 0.257, 13.303], [8.246, 1.367, 5.824], [4.775, 1.042, 10.591], [8.867, 2.793, 8.025], [1.982, 2.402, 13.327], [2.251, 5.004, 8.898], [7.91, 5.144, 8.348], [2.303, 8.653, 14.433], [3.472, 9.816, 8.379], [10.288, 9.526, 9.868], [2.194, 2.414, 18.147], [3.312, 9.51, 20.013], [1.514, 9.488, 23.598], [5.929, 3.991, 17.494], [3.217, 5.894, 19.864], [8.722, 6.013, 15.328], [8.534, 6.091, 19.854], [6.757, 5.99, 23.6], [8.51, 0.721, 17.861], [0.51, 6.116, 19.732], [1.829, 7.738, 21.781], [9.572, 9.493, 23.548], [9.568, 5.997, 23.555], [5.999, 0.818, 17.859], [5.771, 7.844, 17.604], [5.609, 0.74, 23.169], [4.359, 4.248, 21.587], [8.201, 5.994, 22.078], [5.816, 9.448, 19.534], [4.724, 7.705, 19.509], [4.359, 0.741, 21.582], [7.085, 4.242, 21.784], [7.083, 9.509, 17.755], [7.084, 0.742, 21.784], [5.734, 5.99, 19.646], [4.315, 6.0, 23.546], [0.326, 1.612, 18.112], [1.041, 3.953, 18.883], [5.613, 4.242, 23.172], [4.69, 0.7, 19.483], [7.083, 7.742, 21.787], [4.765, 4.321, 19.513], [1.832, 0.74, 21.78], [9.611, 0.742, 21.594], [9.571, 2.492, 23.549], [6.758, 9.492, 23.6], [1.83, 4.244, 21.775], [2.947, 9.49, 22.064], [4.316, 9.493, 23.537], [9.713, 0.553, 19.508], [9.715, 1.514, 16.286], [0.366, 0.74, 23.175], [9.61, 4.244, 21.595], [5.609, 7.741, 23.173], [2.283, 2.446, 15.982], [0.367, 4.241, 23.176], [8.463, 9.433, 19.856], [0.364, 7.739, 23.179], [3.136, 7.871, 18.074], [1.513, 5.987, 23.598], [3.406, 4.061, 17.906], [1.514, 2.494, 23.592], [3.606, 5.902, 16.315], [3.21, 0.618, 18.045], [7.163, 2.488, 18.061], [2.95, 5.992, 22.067], [8.199, 9.492, 22.076], [4.316, 2.493, 23.536], [9.694, 4.435, 19.532], [6.758, 2.492, 23.596], [4.53, 3.325, 14.802], [7.762, 2.069, 15.884], [8.201, 2.492, 22.075], [9.801, 7.739, 19.422], [2.948, 2.493, 22.062], [5.845, 2.552, 19.677], [8.63, 2.506, 19.864], [9.612, 7.739, 21.594], [0.541, 9.488, 19.607], [1.909, 5.789, 18.226], [3.284, 1.485, 14.494], [4.358, 7.74, 21.584], [5.233, 0.78, 14.273], [3.213, 2.409, 19.933], [7.056, 1.467, 14.279], [9.134, 8.613, 17.355], [5.458, 4.166, 13.442], [8.848, 3.927, 17.695], [4.539, 4.349, 16.356], [1.421, 3.926, 15.0], [5.53, 9.457, 14.565], [6.75, 9.613, 15.86], [2.154, 9.539, 18.517], [1.023, 9.89, 17.061], [8.936, 8.412, 14.256], [3.839, 8.597, 15.196], [10.186, 3.197, 15.232], [4.3, 7.513, 16.593], [9.589, 4.734, 16.197], [0.935, 5.064, 16.46], [2.403, 10.242, 14.125], [0.603, 7.372, 17.737]]}, "structure_after_r2SCAN": {"cell_angstrom": [10.5, 10.5, 29.0], "elements": "O O O O Si Si O Si Si Si Si O O Si O O O O Si O O O Si O O O Si Si O Si Si Si Si O O O O Si O O O Si O Si O O O O Si O O O O O O Si Si O Si O O O O O Si O O O O Si O O Hf O O O O O O O O O O O O O O Hf O Hf O Hf O O Hf O O O O O Hf Hf O Hf O O O O O Hf O Hf Hf Hf O Hf O Hf O Hf O O O O O O Hf Hf Hf O Hf O O O Hf Hf Hf O O O O Hf Hf O O O Ga O Ga O Ga Ga Ga O Ga O O O O Ga Ga O O O", "tags": "11100110101111110100100100100100010101110111101110000011010011101010010111211112112221122211221212112121222222211222121212121112221211212112111211111111111111111111", "positions_angstrom": [[1.907, 3.39, 10.812], [10.551, 9.476, 12.45], [3.619, 7.497, 10.168], [1.158, 9.436, 7.477], [10.282, 9.322, 8.283], [6.468, 6.822, 12.792], [3.665, 1.495, 11.639], [3.871, 9.848, 6.791], [1.629, 6.168, 12.811], [7.702, 5.45, 6.743], [3.51, 9.098, 9.88], [2.358, 4.965, 13.593], [1.446, 5.897, 11.213], [9.487, 9.74, 13.661], [1.286, 8.072, 15.136], [8.045, 6.418, 12.771], [6.388, 6.367, 6.544], [0.947, 1.096, 11.235], [8.786, 3.986, 9.136], [4.925, 8.612, 6.621], [10.253, 4.476, 9.625], [4.45, 1.598, 9.113], [5.206, 7.167, 7.304], [7.245, 2.892, 13.066], [5.641, 7.363, 8.869], [8.546, 9.056, 5.703], [0.54, 8.455, 16.557], [4.771, 2.083, 7.6], [7.656, 3.997, 6.008], [1.284, 4.713, 10.136], [1.164, 9.407, 5.865], [3.706, 4.853, 8.2], [9.131, 0.048, 6.106], [4.711, 5.053, 9.457], [3.899, 6.18, 7.264], [7.959, 3.483, 10.452], [9.299, 10.493, 7.736], [9.177, 6.689, 13.905], [6.328, 1.426, 10.982], [5.794, 5.84, 13.916], [9.624, 7.906, 7.823], [0.74, 9.994, 11.095], [10.607, 6.273, 13.322], [6.82, 2.907, 11.439], [4.761, 9.887, 10.564], [0.422, 7.996, 5.457], [2.198, 9.45, 10.735], [5.864, 6.466, 11.341], [4.95, 6.551, 10.058], [3.931, 3.467, 7.368], [6.352, 2.299, 7.467], [4.395, 0.877, 6.556], [0.125, 0.099, 5.4], [2.744, 9.601, 5.606], [2.51, 7.546, 13.027], [2.118, 2.1, 11.69], [9.46, 7.758, 6.187], [10.242, -0.007, 14.902], [7.792, 2.586, 6.814], [8.871, 6.288, 5.967], [6.173, 8.362, 13.037], [5.476, 3.792, 11.617], [8.242, 0.158, 13.236], [8.246, 1.367, 5.824], [4.833, 0.995, 10.558], [8.867, 2.793, 8.025], [2.091, 2.373, 13.294], [2.251, 5.004, 8.898], [7.91, 5.144, 8.348], [2.584, 8.577, 14.277], [3.472, 9.816, 8.379], [10.318, 9.52, 9.865], [2.585, 2.252, 17.993], [3.744, 9.362, 19.865], [1.993, 9.336, 23.45], [6.313, 3.848, 17.353], [3.65, 5.748, 19.694], [8.916, 5.851, 15.264], [8.976, 5.931, 19.718], [7.236, 5.838, 23.453], [8.886, 0.596, 17.731], [0.944, 5.983, 19.574], [2.308, 7.586, 21.633], [10.051, 9.341, 23.4], [10.047, 5.845, 23.408], [6.385, 0.699, 17.727], [6.097, 7.742, 17.41], [6.088, 0.588, 23.022], [4.838, 4.095, 21.44], [8.68, 5.841, 21.931], [6.236, 9.296, 19.37], [5.125, 7.556, 19.339], [4.838, 0.588, 21.435], [7.564, 4.09, 21.637], [7.45, 9.392, 17.585], [7.563, 0.589, 21.637], [6.158, 5.855, 19.457], [4.794, 5.848, 23.398], [0.712, 1.48, 17.985], [1.476, 3.81, 18.749], [6.092, 4.09, 23.025], [5.102, 0.563, 19.337], [7.562, 7.59, 21.64], [5.174, 4.188, 19.358], [2.311, 0.588, 21.633], [10.09, 0.59, 21.447], [10.05, 2.339, 23.402], [7.237, 9.34, 23.453], [2.308, 4.092, 21.628], [3.426, 9.337, 21.917], [4.795, 9.341, 23.39], [10.119, 0.396, 19.363], [10.062, 1.421, 16.17], [0.845, 0.588, 23.028], [10.089, 4.092, 21.448], [6.088, 7.589, 23.026], [2.573, 2.261, 15.84], [0.846, 4.088, 23.029], [8.893, 9.284, 19.731], [0.843, 7.587, 23.031], [3.473, 7.733, 17.936], [1.992, 5.834, 23.451], [3.795, 3.886, 17.754], [1.993, 2.342, 23.444], [3.946, 5.783, 16.253], [3.608, 0.465, 17.904], [7.557, 2.365, 17.95], [3.428, 5.839, 21.92], [8.678, 9.34, 21.929], [4.795, 2.34, 23.389], [10.142, 4.277, 19.392], [7.237, 2.339, 23.449], [4.758, 3.245, 14.703], [8.1, 1.96, 15.775], [8.68, 2.339, 21.928], [10.205, 7.583, 19.278], [3.427, 2.341, 21.915], [6.267, 2.426, 19.557], [9.07, 2.354, 19.742], [10.09, 7.586, 21.447], [0.961, 9.331, 19.469], [2.306, 5.656, 18.044], [3.551, 1.402, 14.289], [4.837, 7.588, 21.437], [5.499, 0.699, 14.161], [3.638, 2.251, 19.78], [7.318, 1.386, 14.208], [9.487, 8.514, 17.209], [5.642, 4.14, 13.376], [9.254, 3.758, 17.57], [4.905, 4.244, 16.256], [1.729, 3.78, 14.821], [5.819, 9.38, 14.422], [7.047, 9.54, 15.706], [2.55, 9.402, 18.384], [1.412, 9.75, 16.938], [9.11, 8.273, 14.22], [4.116, 8.501, 15.035], [10.479, 3.089, 15.066], [4.61, 7.422, 16.426], [9.919, 4.611, 16.058], [1.274, 4.908, 16.308], [2.682, 10.16, 13.949], [0.928, 7.205, 17.55]]}, "run_times": ["melt and quench of 2 cells with the learned potential PET-MAD, 64 runs (164 atoms): 2,658 to 6,344 s each on 4 vCPUs (AMD EPYC, Intel Xeon).", "r²SCAN relaxation, 128 runs (164 atoms): 89 to 1,094 s each on 16 vCPUs (AMD EPYC, Intel Xeon).", "HSE06 single point, 4 runs (164 atoms): 358 to 728 s each on 16 vCPUs (AMD EPYC, Intel Xeon)."]}